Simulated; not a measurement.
{"formula": "TlHgAlCl4", "space_group": "C2/m", "property": "orbital make-up of the electronic states", "method": {"name": "r²SCAN+rVV10, with Löwdin's projections of the states", "program": "our DFT code", "known_error": "In our tests on 61 crystals, our DFT code and VASP agreed within 0.05 eV on a centre and 1 point on a share nine times in ten, but another choice of orbitals often changes a share by 10 to 60% of itself, and typically moves a centre by 0.1 eV, or by 0.3 for an early metal's d and 0.7 for a metal's p."}, "notes": ["Our DFT code projects the states on free atoms' orbitals, made orthogonal by Löwdin's method, and our own script averages over energy, so counts and shares are approximate.", "A shell's centre is the mean energy of the middle 80% of its filled states, over all its element's atoms, and its marks are the means around their 10% and 90% points. Its count includes its share of the bonds, so a formally empty shell has one too.", "Energies are from the valence-band top, and states are counted down to −17 eV. A shell may have gaps between its marks, so its centre is a mean and needn't be a level. Weight in a distant band can pull a mark far out, and the centre too.", "The shares of the highest filled and the lowest empty state are means over any states that are degenerate with them. Those within 0.3 eV can differ, since a flatter band nearby can outweigh that state.", "These states are calculated without spin–orbit coupling, which would split Hg 5d and Tl 6p.", "The remaining notes are on the crystal's structure and ground state.", "Without spin–orbit coupling, the gap in r²SCAN+rVV10 of a halide of Tl or Pb is typically about 10% too narrow.", "With spin–orbit coupling a gap in r²SCAN+rVV10 is usually too narrow, so it needn't be nearer the real one than the gap without."], "caution": "Some of these results are doubtful; see the notes after them.", "structure": {"cell": {"a": 13.936, "b": 9.124, "c": 8.211, "beta": 114.98}, "sites": [["Tl", "4i", 0.2082, 0, 0.2921], ["Hg", "4i", 0.4417, 0, 0.6416], ["Al", "4i", 0.1781, 0, 0.7712], ["Cl", "4i", 0.0503, 0, 0.8503], ["Cl", "4i", 0.323, 0, 0.0098], ["Cl", "8j", 0.1665, 0.1879, 0.6062]], "relaxed_in": "r²SCAN+rVV10", "starting_structure": "a calculated one from the Alexandria database"}, "values": {"filled_shells": {"Tl 6s": {"electrons_per_atom": 2.0, "centre_eV": -3.72, "lower_mark_eV": -5.4, "upper_mark_eV": -1.4}, "Tl 6p": {"electrons_per_atom": 0.7, "centre_eV": null, "lower_mark_eV": null, "upper_mark_eV": -0.9}, "Hg 5d": {"electrons_per_atom": 10.0, "centre_eV": -4.4, "lower_mark_eV": -4.7, "upper_mark_eV": -4.0}, "Al 3p": {"electrons_per_atom": 1.5, "centre_eV": null, "lower_mark_eV": null, "upper_mark_eV": -3.2}, "Cl 3p": {"electrons_per_atom": 5.5, "centre_eV": -2.81, "lower_mark_eV": -4.8, "upper_mark_eV": -1.8}}, "shares_within_0.3_eV_of_the_valence_band_top_percent": {"Cl 3p": 9, "Tl 6p": 6, "Tl 6s": 4, "Al 3p": 1, "the rest": 81}, "shares_within_0.3_eV_of_the_conduction_band_bottom_percent": {"Tl 6p": 62, "Al 3p": 4, "Cl 3p": 4, "the rest": 30}, "shares_of_the_highest_filled_state_percent": {"Cl 3p": 9, "Tl 6s": 5, "Tl 6p": 4, "the rest": 81}, "shares_of_the_lowest_empty_state_percent": {"Tl 6p": 63, "Al 3p": 5, "Cl 3p": 3, "the rest": 29}}, "ground_state": {"method": "r²SCAN+rVV10", "program": "our DFT code", "energy_above_hull_meV_per_atom": 92, "magnetic_order": "none"}, "notes_on_the_results": {"notes": ["Part of Tl 6p lies far down, among the s bands, which pull its lower mark down to −15.3 eV, and can pull its centre too, which comes out at −4.37 eV, so neither is given as a value.", "Part of Al 3p lies far down, among the s bands, which pull its lower mark down to −15.2 eV, and can pull its centre too, which comes out at −8.49 eV, so neither is given as a value.", "The rest of the states lies in shells that aren't named, such as most elements' outer s, or in no orbital, as between the atoms. At the valence-band top it is so large that the named shells are a poor description. Most metals' empty p shells aren't projected on, so their neighbours' counts and shares take in part of that weight."]}, "run_times": {"this_property": ["Our DFT code, r²SCAN+rVV10 single point with density of states (14 atoms, 4×4×4 k-mesh, 8×8×8 k-mesh for the density of states): 43 s on 16 vCPUs (Intel Xeon)."]}}